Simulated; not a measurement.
{"what": "One Ar atom of 25 eV hits TiN(111), with a full layer of O in the places of the next N, along the normal, as an ion from a plasma would", "aimed_at": "a point 0.1 Å from the highest Ti atom", "series": "Other records change one of the energy, the projectile, the angle, the aim and the surface.", "method": "Born–Oppenheimer dynamics on r²SCAN forces from plane-wave PAW DFT in VASP, at a cutoff of 400 eV, with the PAW files Ti_sv_GW, N_GW_new, O_GW_new and Ar_GW, the Γ point, Gaussian smearing of 0.2 eV and no dipole correction. Our script moved the atoms by velocity Verlet, with a varying time step. The slab was relaxed in r²SCAN, to forces of 0.04 eV/Å, and starts at rest, with no thermal or zero-point motion. The Ar arrives as a neutral atom with 25 eV far from the surface, and stands for an ion that has been neutralised on its way in. The atoms at the slab's back are on weak springs, with friction and a mass of at least 16 daltons, so that they take up the shock as a deep solid would. Atoms over 5.1 Å to the side of the first contact have a weaker friction, which takes up what would have spread sideways, unless the projectile has touched them or they're off their sites. Spin-polarised states are tried as atoms come loose, but only for H and for those with two or more unpaired electrons when free, and not always for fast ones, which can be taken out from 1 Å beyond a bond's length. If a trial's state is lower, and the atom or group that gains the moment is loose, that gets the difference back as motion, having been pulled back by too high a state. Otherwise the difference is lost. Whatever comes clear of the slab is taken out of the cell, and its energy is corrected for the rest of its way by calculating it and the slab apart. The run ends 60 fs after the last atom had 1 eV or was on its way out, or at a limit of time or steps. It goes on for up to 510 fs after the hardest collision while a halogen, or a projectile heavier than He, is driven in and most of the energy is potential, since it may then rebound. This one first stopped at 316 fs, and was continued in case a displaced atom had been slow only at its turning point. If a bond has changed, an atom other than H is over 2 Å from its place, or the slab has gained or lost an atom, it's then relaxed with its back held, which is a sudden quench.", "surface": "The slab was cut from the bulk crystal, with 7 atomic layers, of which 4 are Ti. The lowest 3 are held at the bulk's places. A held layer of O covers its back. The full, ordered layer is an idealised ending. For this impact it was repeated sideways, to 1.75 times the area. The cell is Ti₈₄N₆₃O₄₂, over 162 Å², and 9.2 Å thick. Here only 63 atoms count as its back, and the rest are free.", "known_errors": "This is one trajectory, and no yield or mean. The first collision changes smoothly with the aim and the energy, but what leaves and what damage stays can change wholly with a shift of a few tenths of an Å, as a real surface's vibrations would bring. The surface is undamaged, where one under a plasma is soon disordered. The electrons stay in their ground state, so an ion's neutralisation energy and any heating of the electrons are left out. Along the part of its path that lies no more than 1 Å outside the slab, Lindhard and Scharff's formula puts the projectile's loss to them at 0.4 eV (1% of its energy), which is only a rough guide for so slow an atom. The usual cells' sizes and frictions were tested with the learned potential NEP89 and a ZBL repulsion, on 780 impacts of Ar at 25 to 75 eV on 13 surfaces, against cells of about 800 to 1,500 atoms, which for the amorphous ones were wider but no deeper. The projectile's fate was the same in 97%, and the energy that it kept differed by a mean 0.4% of the impact's. Where either cell lost an atom off its top, both lost as many in about 70%. The counts of broken bonds differed by 28% of their mean. This sort of impact hasn't been checked against measurements.", "doubts": ["Some of these results are doubtful; see the notes after them."], "depths": "Depths count down from the host's top, which is the highest atom of its own elements in the slab at rest, outside any loose molecule, and are negative above that. Bonds are judged by distance.", "first_atoms_near_the_line_of_flight_in_r²SCAN": [{"atom": "O", "depth_Å": -0.93, "off_the_line_by_Å": 1.63, "bonded_to": "3 Ti", "its_shortest_bond_Å": 1.96, "Bader_charge_e": -1.17}, {"atom": "O", "depth_Å": -0.93, "off_the_line_by_Å": 1.74, "bonded_to": "3 Ti", "its_shortest_bond_Å": 1.96, "Bader_charge_e": -1.17}, {"atom": "O", "depth_Å": -0.93, "off_the_line_by_Å": 1.8, "bonded_to": "3 Ti", "its_shortest_bond_Å": 1.96, "Bader_charge_e": -1.17}, {"atom": "Ti", "depth_Å": 0.0, "off_the_line_by_Å": 0.1, "bonded_to": "3 N and 3 O", "its_shortest_bond_Å": 1.96, "Bader_charge_e": 2.06}], "outcome_in_r²SCAN": "The Ar is reflected, and keeps 2.11 eV (8.4% of its energy). Nothing else leaves within 590 fs. No bond is left broken or new.", "the_trajectory_in_r²SCAN": {"fs": 590, "steps": 232, "the_projectile's_greatest_depth_Å": -1.38, "its_closest_approaches_Å": {"N": 3.12, "O": 1.97, "Ti": 1.58}, "what_came_clear": [{"what": "Ar", "through": "the top", "clear_after_fs": 137, "kinetic_energy_far_away_eV": 2.11, "degrees_from_the_normal": 2, "turned_by_degrees": 178, "cost_of_the_rest_of_its_way_when_taken_out_eV": 0.03}], "greatest_kinetic_energy_of_one_of_the_slab's_atoms_eV": {"Ti": {"in_the_trajectory": 11.95, "from_a_head-on_collision_of_two_free_atoms": 24.8}, "N": {"in_the_trajectory": 1.59, "from_a_head-on_collision_of_two_free_atoms": 19.22}, "O": {"in_the_trajectory": 2.24, "from_a_head-on_collision_of_two_free_atoms": 20.42}}, "where_the_energy_is_at_the_end_eV": {"the_motion_of_all_that_left": 2.11, "the_motion_of_all_that_stayed": 4.17, "potential_energy": 4.41, "taken_up_by_friction": 13.69, "lost_by_the_total's_error": 0.61}, "some_steps": {"columns": ["fs", "the projectile's depth, Å", "its kinetic energy, eV", "its nearest atom, Å", "the slab's kinetic energy, eV", "the potential energy, eV"], "rows": [[1.2, -4.25, 25.02, "O 3.70", 0.0, -0.02], [7.1, -3.6, 24.93, "O 3.13", 0.0, 0.01], [13.0, -2.95, 24.38, "O 2.60", 0.0, 0.55], [19.0, -2.32, 21.63, "O 2.17", 0.14, 3.15], [26.6, -1.63, 10.01, "Ti 1.68", 2.55, 12.35], [29.5, -1.47, 3.61, "Ti 1.58", 5.78, 15.58], [53.7, -1.79, 1.45, "O 2.70", 8.64, 14.81], [75.6, -2.4, 1.79, "O 2.95", 7.97, 14.9], [98.0, -3.08, 1.96, "O 3.12", 5.44, 16.92], [117.7, -3.69, 2.1, "O 3.04", 8.47, 13.22], [137.3, -4.32, 2.14, "O 3.77", 10.4, 10.57], [177.9, null, null, null, 11.53, 8.32], [553.8, null, null, null, 5.0, 4.28]]}}, "the_hardest_collision": {"about": "The step with the greatest force on the projectile, before anything had left. Its potential energy counts from the slab at rest and the projectile far away, and is a single point in each method on r²SCAN's structures. ", "fs": 29.5, "depth_Å": -1.47, "nearest_atom": "Ti", "distance_Å": 1.58, "r²SCAN_force_eV_per_Å": 44.0, "the_projectile's_kinetic_energy_eV": 3.61, "potential_energy_eV": {"r²SCAN": 15.59, "r²SCAN+rVV10": 15.37, "PBEsol": 14.58, "RPBE": 16.38}, "the_methods'_spread": "1.80 eV, which is 7% of the impact's energy"}, "starting_structure": {"about": "36 atoms at and beneath the first contact, relaxed in r²SCAN. All places are in Cartesian Å, with x and y from the aim, and z from the host's top. The line of flight crosses x = y = 0 at z = 0.00.", "cell": [[-12.934, -4.481, 0.0], [10.347, -8.961, 0.0], [0.0, 0.0, 23.2]], "atoms": ["O 1.63 -0.03 0.93", "O -0.96 1.46 0.93", "O -0.96 -1.53 0.93", "O 1.63 2.95 0.93", "O 1.63 -3.02 0.93", "O -3.54 -0.03 0.93", "O 4.22 1.46 0.93", "O 4.22 -1.53 0.93", "O -0.96 4.45 0.93", "O -3.54 2.95 0.93", "O -0.96 -4.51 0.93", "Ti -0.09 -0.03 0.00", "Ti 2.49 1.46 0.00", "Ti 2.49 -1.53 0.00", "Ti -0.09 2.95 0.00", "Ti -0.09 -3.02 0.00", "Ti -2.68 1.46 0.00", "Ti -2.68 -1.53 0.00", "N 0.77 1.46 -1.25", "N 0.77 -1.53 -1.25", "N -1.82 -0.03 -1.25", "N 3.36 -0.03 -1.25", "N -1.82 2.95 -1.25", "N -1.82 -3.02 -1.25", "N 3.36 2.95 -1.25", "N 0.77 4.45 -1.25", "N 3.36 -3.02 -1.25", "Ti 1.63 -0.03 -2.49", "Ti -0.96 1.46 -2.49", "Ti -0.96 -1.53 -2.49", "Ti 1.63 2.95 -2.49", "Ti 1.63 -3.02 -2.49", "Ti -3.54 -0.03 -2.49", "N -0.09 -0.03 -3.72", "N 2.49 1.46 -3.72", "N 2.49 -1.53 -3.72"]}, "notes_on_the_results": {"doubts": ["The total energy fell by up to 0.61 eV (2% of the impact's energy)."]}, "run_times": ["r²SCAN relaxation in VASP (189 atoms): 7,302 s on 32 vCPUs (Intel Xeon).", "single points of a free atom or molecule in VASP, in several spin states (r²SCAN) (1 atoms): 32 s on 16 vCPUs (AMD EPYC).", "a leg of a r²SCAN trajectory in VASP, 8 runs (190 atoms): 2,934 to 12,454 s each on 32 vCPUs (AMD EPYC, Intel Xeon).", "r²SCAN relaxation in VASP, after an impact (189 atoms): 6,408 s on 32 vCPUs (AMD EPYC).", "single points in VASP (r²SCAN, r²SCAN+rVV10, PBEsol, RPBE), 2 runs (189 to 190 atoms): 2,328 to 2,372 s each on 32 vCPUs (AMD EPYC).", "single points of a free atom or molecule in VASP, in several spin states (r²SCAN, r²SCAN+rVV10, PBEsol, RPBE) (1 atoms): 54 s on 16 vCPUs (AMD EPYC).", "r²SCAN single point in VASP, with Bader's charges by critic2 (189 atoms): 1,121 s on 32 vCPUs (AMD EPYC)."]}